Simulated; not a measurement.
{"step": "SiH3Cl* → SiH2Cl* + H*", "covered_by": "(Cp)*, 7 in the cell, or 3.9 a nm²", "abbreviations": {"Cp": "cyclopentadienyl, C5H5"}, "face": "C54-TiSi₂(111)", "about": "Part of a network of reactions for the thermal atomic layer deposition of TiSi2 on itself. The slab was cut from the crystal at rev-vdW-DF2's lattice (a = 4.805, b = 8.267, c = 8.541 Å), and is 6.9 Å thick, with its lowest 42% of atoms held and Si outermost. In rev-vdW-DF2 it had the lowest surface energy of 26 endings of 9 low-index faces that aren't polar, each in its smallest cell, at chemical potentials midway between those of the film's equilibria with its two neighbouring solids. In rev-vdW-DF2's tests of this slab with Cl, CO and an adatom, a finer k-mesh than the energies' moved an energy of adsorption by up to 0.01 eV (1.1%), a wider cell (where the site was the same) by 0.006 eV (0.5%), and more held layers by 0.04 eV (3.5%), where the percentages are of those energies' mean size. The film is taken to be this form of the crystal, though it may grow in another, or be amorphous.", "method": "Plane-wave PAW DFT in our DFT code. rev-vdW-DF2 made the structures and vibrations, from starts that learned potentials proposed, and r²SCAN+rVV10, optB88-vdW and RPBE are single points on those structures. optB88-vdW is close kin to rev-vdW-DF2, so their agreement shows little. RPBE has no dispersion, so it binds large fragments too weakly, to the slab and to each other. A star marks what is adsorbed. Energies are electronic, with no zero-point energy unless they say so. PET-MAD ran with D3 dispersion. The slab is Ti32Si64, with its lowest 40 atoms held, in a cell of 1.82 nm² by 25 Å, with a dipole correction. Its k-mesh is 2×2 shifted for structures and 2×2 shifted for energies, which are extrapolated from a Gaussian smearing of 0.2 eV. Each energy had a search for lower electronic states. rev-vdW-DF2's also tested for a magnet, and the other methods have spin only where it found one. In a bond or a structure the slab's atoms are marked (s) and the layer's (l), and z is from the slab's highest atom under the layer alone. Atoms count as bonded within 1.22 times the sum of their covalent radii plus 0.1 Å, and hollows of different stacking aren't told apart. Wavenumbers are with the slab held still, so by the reduced mass the stretch of a bond to one of its atoms is too low, by up to about half where that atom is much the lighter. The layer is held still too, so the stretch of a heavy atom's bond to one of its light atoms can be several times too low. The layer's copies are spectators, and whatever the equation names is added to them. Every structure has that same count, which stay whole on the slab but are arranged anew, and its energy is taken against the layer alone, as its own search arranged it, which needn't be the lowest way. What is added can squeeze the spectators into the rest of a small cell, which can cost more than on a wide face at this coverage. Only a metal atom that is added, bare or in a complex, may bond to spectators, and not if one of its ligands is their like. Any other bond to one counts as another species, and so as another step. Whether such a layer would form, or last at a process's temperature, isn't tested here. Each reactant and product is at its lowest found, in a cell of its own with the whole layer. But SiH3Cl* was sought by landing the free molecule, so a lower form may lie behind a barrier. A path may pass through such a form, and the values still count from the given one.", "the_layer_alone_in_rev-vdW-DF2": {"copies_by_their_bonds": {"C to 1 Si": 6, "C to 1 Si and 1 Ti; H to 1 Ti": 1}}, "search": "The learned potential PET-MAD began 18 scans and 40 guesses with the bonds half made, tried tops in 80 further arrangements of the spectators, and refined the lowest. DFT tried 3 of its lowest paths, and a lower one may exist. Moves between sites, of the spectators too, are taken to be faster than the step.", "known_errors": ["Against 15 barriers of small molecules on Ru, Rh, Ir and NiAl, derived from measurements (three are those of functionals that match molecular beams, one of them RPBE), the mean absolute error was 0.41 eV (46% of the mean size) in rev-vdW-DF2, 0.50 (55%) in r²SCAN+rVV10, 0.35 (39%) in optB88-vdW and 0.16 (18%) in RPBE. On average rev-vdW-DF2 put the 7 from the gas 0.56 eV (77%) too low, the 5 splittings on the surface 0.29 eV (31%) too low and the 3 recombinations 0.28 eV (22%) too high. In rev-vdW-DF2, 29 differences between them of over 0.2 eV (0.87 on average) were 58% off, and 86% had the right sign. So rev-vdW-DF2 missed our pass mark (0.2 eV and 25%, with differences under 50% off and 85% right in sign). RPBE met it. Trends between faces are barely tested. No measured case had a halogen, a precursor or a large ligand, or was on Mo or a silicide.", "That check is of clean faces. Among spectators only two values were checked, water's binding among O on Ru and CO's barrier to burning among O on Rh (with 0.44 of a layer, against the measured 0.5), and the mean absolute error was 0.18 eV (20% of the mean size) in rev-vdW-DF2, 0.33 (37%) in r²SCAN+rVV10, 0.18 (21%) in optB88-vdW and 0.27 (30%) in RPBE. These are too few for a pass.", "A lower arrangement may exist. A fragment that is no step's reactant has seldom had such a start.", "It found one for 1 of the 2 that had none.", "In 14 random cases with no spin in the narrower cells, VASP's r²SCAN+rVV10 gave the saddles' heights over their two ends within 0.008 eV of this program's on average (1.0% of their mean size), and 0.04 eV at worst."], "outcome": "On the lowest proposed path DFT couldn't converge this step's saddle, so the barrier is only an estimate, which may be too high or too low. The top is no stationary point: DFT relaxed it with its reacting coordinates held where PET-MAD's path was highest, and with springs on any other bond within the adsorbate that was about to part. ", "reaction_energy_eV": {"covered": {"rev-vdW-DF2": -0.25, "r²SCAN+rVV10": -0.36, "optB88-vdW": -0.02, "RPBE": 0.47, "range": "0.83 eV, 302% of their mean size (0.34 eV without RPBE)", "signs": "differ, but only by RPBE's"}}, "in_rev-vdW-DF2": {"apart": {"SiH3Cl*": "it lies clear of the slab", "H*": "H to 1 Si and 1 Ti", "SiH2Cl*": "Si to 1 Si and 1 Ti; H to 1 Ti"}, "at_the_top": {"bonds_to_the_slab_Å": {"Si1–Ti(s)": [2.8], "H2–Ti(s)": [1.88]}, "own_bonds_Å": {"Si1–H2": 1.56, "Si1–H3": 1.51, "Si1–H4": 1.47, "Si1–Cl5": 2.12}, "bader_charge_e": -0.25, "bader_charges_e": {"Si1": 2.45, "H2": -0.68, "H3": -0.64, "H4": -0.63, "Cl5": -0.74}, "work_function_eV": {"the_layer_alone": 4.3, "with_it": 4.48}, "wavenumbers_cm-1": "25 76 94 145 202 417 540 613 666 748 932 1180 1689 1946 2300", "to_the_nearest_spectators_Å": ["Cl5–H(l) 2.80", "Cl5–H(l) 2.82", "Si1–C(l) 3.25"], "structure_Å": "Si1 0.00 0.00 1.46; H2 0.38 -1.26 0.63; H3 0.04 1.50 1.27; H4 -1.23 -0.29 2.19; Cl5 1.58 -0.22 2.85; Ti(s) 0.06 -0.91 -1.19; H(l) 2.96 -2.19 1.42; H(l) 2.33 2.36 1.99; C(l) -1.29 -2.77 2.56"}}, "notes": ["On the clean face's lowest proposed path DFT found no saddle, as it only falls towards the products, so there is no top to compare.", "Some of the clean face's values are from a cell of another width.", "In RPBE the reactant lies above the free molecule at this structure, so barriers and rates from that state mean little there."], "run_times": ["a search for a fragment's layers with the learned potential PET-MAD (216 atoms): 9,488 s on 16 vCPUs (AMD EPYC).", "anneals by molecular dynamics, and relaxations with a learned potential, and not DFT (166 atoms): 108 s on one shared H100.", "relaxations with a learned potential, and not DFT (166 atoms): 3 s on one shared H100.", "rev-vdW-DF2 relaxation of a slab in our DFT code, 4 runs (166 atoms): 396 to 634 s each on 16 vCPUs (AMD EPYC).", "rev-vdW-DF2 single point on a slab in our DFT code, with a search for lower electronic states, 3 runs (166 to 171 atoms): 70 to 547 s each on 16 vCPUs (AMD EPYC, Intel Xeon).", "a search for a fragment's poses with the learned potential PET-MAD (101 atoms): 320 s on 16 vCPUs (AMD EPYC).", "a search for a step's saddles with the learned potential PET-MAD, 2 runs (101 to 171 atoms): 604 to 3,862 s each on 16 vCPUs (AMD EPYC, Intel Xeon).", "a search for a fragment's poses among spectators with the learned potential PET-MAD (171 atoms): 1,046 s on 16 vCPUs (Intel Xeon).", "rev-vdW-DF2 search for a saddle and its ends in our DFT code, with the learned potential PET-MAD choosing the steps (171 atoms): 14,634 s on 16 vCPUs (Intel Xeon).", "r²SCAN+rVV10 single point on a slab in our DFT code, with a search for lower electronic states, 2 runs (166 to 171 atoms): 147 to 185 s each on 16 vCPUs (AMD EPYC, Intel Xeon).", "optB88-vdW single point on a slab in our DFT code, with a search for lower electronic states, 2 runs (166 to 171 atoms): 44 to 71 s each on 16 vCPUs (AMD EPYC, Intel Xeon).", "RPBE single point on a slab in our DFT code, with a search for lower electronic states, 2 runs (166 to 171 atoms): 33 to 40 s each on 16 vCPUs (AMD EPYC).", "rev-vdW-DF2 force constants of an adsorbate by finite differences in our DFT code (171 atoms): 1,495 s on 16 vCPUs (Intel Xeon)."]}